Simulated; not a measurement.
{"formula": "CsDyZnSe3", "space_group": "Cmcm", "property": "refractive index and optical absorption", "method": {"name": "r²SCAN+rVV10 by independent particles, moved to HSE06's gap, without excitons, local fields, phonons or spin–orbit coupling", "program": "our DFT code"}, "notes": ["The 4f electrons of Dy are held in the core, so every transition from or to them is missing, and the real crystal can absorb light below these onsets.", "The onsets share the error of HSE06's gap. In our tests on six semiconductors with 4f electrons in the core, HSE06's gap was narrower than the measured one, mostly an edge of absorption, by 0.35 eV on average and by up to 0.6.", "The remaining notes are on the crystal's structure and ground state.", "Dy is calculated as trivalent, with its 4f electrons held in the core, so their moment and levels are left out. Its PAW file is pslibrary's, regenerated with an added f projector that was set by agreement with VASP.", "The gap in r²SCAN+rVV10 is usually too narrow, but the 4f levels that are left out, above all Pr's and Tb's, can really lie inside a wide gap, and make the real one narrower still."], "values": {"refractive_index_at_long_wavelengths": 2.3, "electronic_permittivity": 5.28, "refractive_index_at_589_nm": 2.43, "refractive_index_at_589_nm_by_polarisation": {"along a": 2.47, "along b": 2.33, "along c": 2.48}, "birefringence_at_long_wavelengths": 0.117, "birefringence_at_589_nm": 0.149, "abbe_number": 13, "onset_of_direct_absorption_at_1_per_μm_eV": 3.15, "onset_above_band_gap_eV": 0.15, "onset_of_direct_absorption_at_10_per_μm_eV": 3.73, "direct_absorption_at_589_nm_per_μm": 0, "efficiency_of_an_ideal_solar_cell_0.5_μm_thick_by_direct_absorption_percent": 2.8}, "structure": {"cell": {"a": 4.119, "b": 15.79, "c": 10.877}, "sites": [["Cs", "4c", 0, 0.259, 0.25], ["Dy", "4a", 0, 0, 0], ["Zn", "4c", 0, 0.5407, 0.25], ["Se", "4c", 0, 0.9459, 0.25], ["Se", "8f", 0, 0.3809, 0.5582]], "relaxed_in": "r²SCAN+rVV10", "starting_structure": "a measured one from the Crystallography Open Database"}, "ground_state": {"method": "r²SCAN+rVV10", "program": "our DFT code", "energy_above_hull_meV_per_atom": 0, "magnetic_order_without_4f_moments": "none"}, "notes_on_the_results": {"notes": ["Every transition is moved up by 0.51 eV, which makes the least direct gap 3.09 eV, as in HSE06. The band gap in HSE06 is 3.01 eV, and without phonons nothing is absorbed between the two.", "The transition across r²SCAN+rVV10's least direct gap, at Γ, is weak: its Kane energy 2|p|²/m is 0.04 eV, as a mean over polarisations (0.11 along a, 0.00 along b and 0.00 along c). The first transition at that point whose mean Kane energy is 1 eV or more lies 0.26 eV higher.", "Some polarisation reaches 1 per μm at 3.12 eV, and at 3.35 eV all of them do, a spread of 0.23 eV. By axis, it is first reached at 3.12 eV along a, 3.35 eV along b and 3.26 eV along c.", "Up to 10 eV, the mean ε₂, smoothed, has peaks of 8.0 at 4.7 eV, 7.0 at 5.5 eV and 7.5 at 6.5 eV.", "Sunlight (AM1.5G) offers 1.8 mA/cm² above the band gap of 3.01 eV, of which a film 500 nm thick on a mirror, with no reflection at its front, absorbs 1.1 by direct transitions. With only the radiative loss of a perfect absorber with that gap, a film's efficiency would be 2.8%."], "on_the_method": {"known_error": "We have no test with 4f electrons held in the core, and in our tests on 54 other crystals with direct gaps over 1.2 eV, it missed the refractive index measured below the gap by 3% on average."}}, "run_times": {"this_property": ["Our DFT code, HSE06 single point with band energies (12 atoms, 48 k-points, bands at 1 k-point): 2.6 min on 16 vCPUs (AMD EPYC).", "Our DFT code, r²SCAN+rVV10 single point with independent-particle optics, 2 runs (12 atoms, 81 k-points): 39 s (1 k-point for the optics, 37 empty bands) and 11 min (73 empty bands) on 4 vCPUs (AMD EPYC).", "Together these used 88 vCPU-minutes."]}}